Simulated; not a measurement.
{"formula": "Ba3AlGe2", "space_group": "Pnma", "property": "barrier to an atom's migration", "of": {"atom": "Ba", "mechanism": "interstitial", "path": "the easiest that leads in all three directions"}, "method": {"name": "r²SCAN in a supercell, on paths from nudged elastic bands in the learned potential PET-OMat", "program": "The DFT code, with UPET 0.3.1 and ASE 3.30 for the paths", "known_error": ""}, "notes": ["The barrier is the least energy, above the lowest form of one isolated interstitial, at which the hops that were found join into one network in three directions. The energy to make the interstitial, its binding to other defects, and zero-point motion are left out.", "The supercell has 72 atoms and repeats every 13.3 Å, with the crystal's lattice held. The interstitial is neutral, since the crystal is a metal.", "The potential's own figures and the hops' lengths come from structures that the learned potential PET-OMat relaxed and DFT didn't. The potential was trained on PBE.", "The limiting hop is that of DFT's path, and needn't be the one that sets the potential's own barrier.", "PET-OMat takes no spins as input, and learned mostly from parallel ones.", "An element's sites are numbered in the order in which the structure lists them.", "The search follows a limited number of forms and hops, and can miss a lower path.", "Fixed settings of the search for hops, unless a run says otherwise: BFGS relaxes the defect's forms to 0.015 eV/Å or for 150 steps, whichever comes first. Each hop is first relaxed halfway along, in up to 5 of the roomiest ways past the atoms in between. Only hops that may bear on a barrier, and a few more, get a band, by one of those ways. Another way gets one only if its middle lies below that band's top, so a lower way can be missed. A band starts with 5 to 9 images between its ends, and has springs of 1 eV/Å² and the improved tangent. FIRE moves it to 0.3 eV/Å or for 25 steps, and then, with its top image climbing and looser limits for the others, to 0.04 eV/Å or for 80 steps. A band that passes a resting place is split there. A top image that hasn't settled is then moved on its own, by BFGS. A hop is given up if its ends relax to other places, if over 0.12 eV/Å is left on its top image, or if an atom jumps over 2.2 Å between images. In a larger cell BFGS relaxes each form and saddle to 0.01 eV/Å or for 110 steps, with a saddle kept from moving along its unstable mode, or along its band if none is found. It counts as lost there if its fastest atom's distance to one of its 4 nearest neighbours changes by over 0.3 Å. Any band still running 120 minutes into the search is stopped, and so is any relaxation at 180 minutes.", "Fixed settings of the denser bands in PET-OMat: up to 12 hops that still have no saddle, and may decide the easiest path or the barrier that was asked for, get such bands from two starts, and keep the lower. Those have 7 to 35 images between their ends, whatever number the run has set, and springs of 5 eV/Å². FIRE moves them whole for up to 250 steps, and only then do their top images climb, by BFGS. They are given up 220 minutes into the search, and in this potential the search's other two limits on time are 180 minutes longer than usual.", "Fixed settings of DFT's correction of a hop: it takes up to 10 quasi-Newton steps, which start from the potential's force constants and move no atom over 0.2 Å. They end once the next is predicted to change the energy by under 0.02 eV, or 0.06 after the last that is allowed, and that change is added. A saddle whose first forces reach 0.15 eV/Å (rms) is also tested by a step off it, if any step is left."], "caution": "Some of these results are doubtful; see the notes after them.", "values": {"barrier_in_all_three_directions_eV": 1.05, "hops_calculated_in_DFT": [{"between": "form A and form B", "atoms_move_by_Å": [3.3, 2.85, 1.23], "saddle_above_the_lowest_form_eV": 1.05}, {"between": "form A and form B", "atoms_move_in_step": false, "atoms_move_by_Å": [3.28, 2.75, 2.12], "saddle_above_the_lowest_form_eV": 1.07}], "energy_above_the_lowest_form_eV": {"form A": 0.0, "form B": 0.16}, "neighbours_of_the_atom_that_moves_farthest": {"at_the_limiting_saddle": "3 Ba at 3.20 to 3.46 Å, 1 Al at 3.22 Å and 3 Ge at 3.27 to 3.74 Å", "nearest_other_atom_there": "Ba at 3.84 Å"}, "by_the_learned_potential_alone": {"barrier_in_all_three_directions_without_size_correction_eV": 0.86, "energies_along_the_limiting_hop_without_size_correction_eV": [0.0, 0.31, 0.67, 0.87, 0.66, 0.25, 0.07], "limiting_hop_bows_by_Å": 0.6}}, "structure": {"cell": {"a": 13.257, "b": 4.575, "c": 13.742}, "sites": [["Ba", "4c", 0.0792, 0.25, 0.1143], ["Ba", "4c", 0.181, 0.25, 0.8043], ["Ba", "4c", 0.3777, 0.25, 0.0597], ["Al", "4c", 0.1433, 0.25, 0.3624], ["Ge", "4c", 0.2976, 0.25, 0.4773], ["Ge", "4c", 0.4484, 0.25, 0.8194]], "relaxed_in": "r²SCAN", "starting_structure": "a guess, made by putting other elements into a known structure and scaling its cell"}, "ground_state": {"method": "r²SCAN", "program": "dft", "energy_above_hull_meV_per_atom": 47, "magnetic_order": "ferromagnetic", "kind_of_order_is_decided_in_this_method": false}, "notes_on_the_results": {"notes": ["As the potential relaxes it in this supercell, without DFT, the interstitial can rest in several forms. Form A is a pair of Ba atoms 3.34 Å apart, in place of one on a site of Ba2. Form B, which is 0.06 eV higher, is at (0.03, 0.25, 0.91), with 4 Ge at 3.25 to 3.39 Å and 4 Ba at 3.31 to 3.37 Å. Form C, which is 0.68 eV higher, is at (0.42, 0.25, 0.26), with 3 Ge at 3.12 to 3.31 Å, 4 Ba at 3.19 to 3.31 Å and 2 Al at 3.34 to 3.72 Å.", "The path also needs 2 other kinds of hop, with lower saddles, which this calculation left to the potential.", "The barrier isn't corrected for the strain between the defect and its periodic copies, which is often worth 0.1 eV. The potential's correction, from a cell of 288 atoms (23.5 Å), wasn't applied, since not every form and saddle could be followed into that cell. With the larger cell's energies, the potential's own barrier would go from 0.86 to 0.81 eV. No elastic band was run there, and its forms and saddles were only relaxed again, so one of them may have turned into another.", "The supercell's net moment is 3.5 μB with the interstitial at rest, and 3.3 at the saddle. Each was started from one pattern of spins, and other states of the spins or orbitals, which weren't searched, could shift the barrier.", "On the potential's interstitial and saddle, r²SCAN found forces of 0.09 eV/Å (rms). Relaxing them in r²SCAN moved atoms by up to 0.20 Å. That took 1 step for the interstitial and 1 step for the saddle.", "Of 36 candidate hops, the potential has a finished band for 32. The search dropped 2 of the 36 beforehand, for lying over about 5 eV halfway or for sliding to another resting place. With no correction for the cell's size, it has the limiting hop's top at 0.87 eV. The lowest hops that this calculation left to the potential are one from form A to form B, in which 2 atoms move together, by 2.12 and 1.42 Å, with its top at 0.15 eV; one from form B to form B, in which 2 atoms move together, by 2.75 and 2.75 Å, at 0.45 eV; one from form A to form B, in which 2 atoms move together, by 3.90 and 1.23 Å, at 0.52 eV. Those with no finished band include one from form C to form C, in which 2 atoms move, by 2.74 and 2.73 Å, whose roughly relaxed middle lies at 1.50 eV.", "The easiest path, which crosses the crystal along b, takes 0.52 eV, by a calculation that rests partly on structures which only the potential relaxed.", "In the supercell the potential has 0.45 eV for the saddle that limits its own easiest path, and on the same structures, with no atom moved, a second potential, MACE-MPA-0, has 0.41 eV.", "The remaining notes are on the crystal's structure and ground state.", "The magnetic order is undecided, since a rougher run with opposed spins, which are slight within the atomic spheres, ended near or below parallel spins and wasn't followed up. DFT often gives a metal weak moments that the real one lacks, so this one's may not be real."]}, "run_times": {"this_property": ["The learned potential PET-OMat, relaxations and nudged elastic bands for an interstitial's hops, then single points of the smaller cell in MACE-MPA-0 (73 atoms, at least 32 paths, minima and saddles relaxed again with 289 atoms): 41 min on 16 vCPUs (Intel Xeon).", "The learned potential PET-OMat, finite-difference Hessian to precondition DFT's steps, 4 runs (73 atoms): 31 to 39 s each on 4 vCPUs, summing to 2.4 min.", "r²SCAN single point, 9 runs (73 atoms, 36 k-points, spin-polarised): 12 to 61 min each on 16 vCPUs, summing to 4.3 h.", "Together these used 80 vCPU-hours."]}}